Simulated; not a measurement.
{"formula": "KSb3O5", "space_group": "P2_1/c", "property": "orbital make-up of the electronic states", "method": {"name": "r²SCAN, with Löwdin's projections of the states", "program": "our DFT code", "known_error": "In our tests on 61 crystals, our DFT code and VASP agreed within 0.05 eV on a centre and 1 point on a share nine times in ten, but another choice of orbitals often changes a share by 10 to 60% of itself, and typically moves a centre by 0.1 eV, or by 0.3 for an early metal's d and 0.7 for a metal's p."}, "notes": ["Our DFT code projects the states on free atoms' orbitals, made orthogonal by Löwdin's method, and our own script averages over energy, so counts and shares are approximate.", "A shell's centre is the mean energy of the middle 80% of its filled states, over all its element's atoms, and its marks are the means around their 10% and 90% points. Its count includes its share of the bonds, so a formally empty shell has one too.", "What a shell has below the lowest energy that is counted, as in the 2s bands of N, O and F, is left out, so its count can be short.", "Energies are from the valence-band top, and states are counted down to −12 eV, or −17 for K 3p and Sb 5s. A shell may have gaps between its marks, so its centre is a mean and needn't be a level. Weight in a distant band can pull a mark far out, and the centre too.", "The shares of the highest filled and the lowest empty state are means over any states that are degenerate with them. Those within 0.3 eV can differ, since a flatter band nearby can outweigh that state.", "The rest of the states lies in shells that aren't named, such as most elements' outer s, or in no orbital, as between the atoms. Most metals' empty p shells aren't projected on, so their neighbours' counts and shares take in part of that weight.", "These states are calculated without spin–orbit coupling, which would split Sb 5p.", "The remaining notes are on the crystal's structure and ground state.", "The gap in r²SCAN is typically 20 to 30% too narrow, by our tests."], "values": {"filled_shells": {"K 3p": {"electrons_per_atom": 6.0, "centre_eV": -12.38, "lower_mark_eV": -12.5, "upper_mark_eV": -12.3}, "Sb 5s": {"electrons_per_atom": 1.5, "centre_eV": -6.16, "lower_mark_eV": -9.3, "upper_mark_eV": -0.6}, "Sb 5p": {"electrons_per_atom": 1.6, "centre_eV": -3.36, "lower_mark_eV": -5.5, "upper_mark_eV": -0.6}, "O 2p": {"electrons_per_atom": 5.0, "centre_eV": -2.94, "lower_mark_eV": -6.4, "upper_mark_eV": -1.0}}, "shares_within_0.3_eV_of_the_valence_band_top_percent": {"O 2p": 52, "Sb 5p": 22, "Sb 5s": 22, "the rest": 4}, "shares_within_0.3_eV_of_the_conduction_band_bottom_percent": {"Sb 5p": 62, "O 2p": 17, "Sb 5s": 2, "the rest": 19}, "shares_of_the_highest_filled_state_percent": {"O 2p": 51, "Sb 5s": 26, "Sb 5p": 20, "the rest": 3}, "shares_of_the_lowest_empty_state_percent": {"Sb 5p": 64, "O 2p": 15, "Sb 5s": 3, "the rest": 19}}, "structure": {"cell": {"a": 7.051, "b": 14.024, "c": 8.05, "beta": 120.36}, "sites": [["K", "4e", 0.0523, 0.2406, 0.45], ["Sb", "4e", 0.0146, 0.0147, 0.7108], ["Sb", "4e", 0.4599, 0.6019, 0.1364], ["Sb", "4e", 0.4893, 0.6439, 0.5747], ["O", "4e", 0.1775, 0.6312, 0.8953], ["O", "4e", 0.196, 0.0384, 0.5909], ["O", "4e", 0.254, 0.0984, 0.9325], ["O", "4e", 0.3361, 0.6562, 0.2889], ["O", "4e", 0.3917, 0.2252, 0.3623]], "relaxed_in": "r²SCAN", "starting_structure": "a measured one from the Crystallography Open Database"}, "ground_state": {"method": "r²SCAN", "program": "our DFT code", "energy_above_hull_meV_per_atom": 0, "magnetic_order": "none"}, "notes_on_the_results": {"notes": ["The highest energy at which K 3p holds most of the states is −12.28 eV, and the next band begins 2.60 eV above that."]}, "run_times": {"this_property": ["Our DFT code, r²SCAN single point with density of states (36 atoms, 48 k-points, 288-point k-mesh for the density of states): 2.2 min on 16 vCPUs (AMD EPYC)."]}}